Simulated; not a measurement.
{"formula": "Cu5IrCl12", "space_group": "C2/m", "property": "Mössbauer parameters", "of": {"nucleus": "193Ir"}, "method": {"name": "r²SCAN+rVV10", "program": "dft", "known_error": "These runs use the DFT code's usual PAW data, as the ground state did."}, "notes": ["The hyperfine field rests on the calculated magnetic order, leaves out its orbital and dipolar parts, which can be as large, and isn't given as a value. It has hardly been tested at this nucleus, and may be several times off.", "Spin–orbit coupling is left out, which can move the gradients at and beside Ir. In our tests it moved some heavy elements' by next to nothing, and Bi's in Bi₂Se₃ by over half.", "The gradients are those of the magnetic state, whose order, uneven filling of the orbitals or slight distortion can give a site a gradient or an asymmetry that the structure's symmetry forbids.", "The remaining notes are on the crystal's structure and ground state.", "r²SCAN+U+rVV10 can choose the wrong magnetic order, or give one to a crystal that really has none."], "caution": "The crystal's structure or ground state is in some doubt; see the notes after the results.", "structure": {"cell": {"a": 6.468, "b": 10.115, "c": 11.681, "beta": 102.97}, "sites": [["Cu", "2a", 0, 0, 0], ["Cu", "4g", 0, 0.3332, 0], ["Cu", "4h", 0, 0.1671, 0.5], ["Ir", "2d", 0, 0.5, 0.5], ["Cl", "4i", 0.1455, 0, 0.3954], ["Cl", "4i", 0.3296, 0, 0.8807], ["Cl", "8j", 0.0885, 0.335, 0.3787], ["Cl", "8j", 0.1686, 0.1667, 0.1197]], "relaxed_in": "r²SCAN+U+rVV10 (U = 3 eV on Cu)", "starting_structure": "a calculated one from the Alexandria database"}, "values": {"sites": {"Ir": {"isomer_shift_mm_per_s": -1.78, "quadrupole_splitting_mm_per_s": 1.17, "Vzz_1e21_V_per_m2": 7.51, "asymmetry": 0.27, "Vzz_axis": "towards a neighbouring Cl", "contact_hyperfine_field_T": null}}}, "ground_state": {"method": "r²SCAN+U+rVV10", "program": "dft", "energy_above_hull_meV_per_atom": 10, "magnetic_order": "ferromagnetic", "kind_of_order_is_decided_in_this_method": false}, "notes_on_the_results": {"notes": ["The parameters are for atoms at rest. Velocities are for the γ ray of 73 keV. They are calculated without the U, on the structure and in the magnetic order that r²SCAN+U+rVV10 gave. The splitting has the sign of eQVzz, for the ground level's tabulated quadrupole moment Q of +751 mb (Stone, IAEA, INDC(NDS)-0833, 2021).", "At Ir the calculation gives a contact hyperfine field of −6.3 T, counted as positive along the crystal's net spin moment.", "By Löwdin's projections in the DFT code, Ir's d orbitals hold 7.66 electrons, and dxy + dx²−y² − (dxz + dyz)/2 − dz² is +0.04, with z along the axis of Vzz. These counts move charge from anions to cations, so they compare only between sites with like neighbours, and to about 0.03 electron. A positive imbalance makes Vzz more positive, but uneven p orbitals, which aren't counted, often outweigh it.", "The isomer shift is against Ir metal, from the density at the nucleus by a straight line that is fitted to the measured shifts of 7 sites. So few sites make the known error itself unsure, and five of them are complex ions, which we calculated in salts of our own choice.", "The remaining notes are on the crystal's structure and ground state.", "The magnetic order is undecided, since the lowest states are too close to rank with confidence.", "The electrons with a U may settle in several states, and this is the lowest that a search found in this cell.", "The crystal comes out as a metal with its U, which suits insulators: a U favours moments, and an order of charges or orbitals that would open a gap can be missed."]}, "run_times": {"this_property": ["r²SCAN+rVV10 single point with electric field gradients (18 atoms, 605 k-points, spin-polarised): 8.3 min on 16 vCPUs (Intel Xeon).", "r²SCAN+rVV10 single point with electric field gradients on a coarser k-mesh as a check (18 atoms, 256 k-points, spin-polarised): 2.1 min on 16 vCPUs (Intel Xeon).", "r²SCAN+rVV10 single point, 3 runs (18 atoms, spin-polarised): from 32 s (32 k-points) to 2.1 min (256 k-points) on 16 vCPUs (Intel Xeon), summing to 4.1 min.", "Together these used 3.9 vCPU-hours."]}}